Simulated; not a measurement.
{"formula": "RbKCl2F8", "space_group": "I-4", "property": "band gap", "method": {"name": "HSE06, without phonons or spin–orbit coupling, but for the values that name the coupling", "program": "dft"}, "notes": ["HSE06's band edges were sought on its k-mesh, at points where the ground state's bands lie at or near their edges, and where its own levels pointed to a narrower gap. So a place that symmetry doesn't fix is usually taken from those bands, and is only rough.", "Coordinates of k are in the reciprocal axes of the conventional cell."], "structure": {"cell": {"a": 6.03, "c": 10.812}, "sites": [["Rb", "2a", 0, 0, 0], ["K", "2c", 0, 0.5, 0.25], ["Cl", "2b", 0, 0, 0.5], ["Cl", "2d", 0, 0.5, 0.75], ["F", "8g", 0.0629, 0.2943, 0.493], ["F", "8g", 0.1176, 0.7776, 0.7549]], "relaxed_in": "r²SCAN", "starting_structure": "a calculated one from the Alexandria database"}, "values": {"band_gap_eV": 5.36, "gap_type": "indirect", "valence_top_at": "Γ", "conduction_bottom_at": "near k = (0.5, 0, 0.03)", "least_direct_gap_eV": 5.48, "least_direct_gap_at": "near k = (0.09, 0.36, 0)", "band_gap_with_spin_orbit_eV": 5.35}, "ground_state": {"method": "r²SCAN", "program": "dft", "energy_above_hull_meV_per_atom": 35, "band_gap_eV": 3.86, "magnetic_order": "none"}, "notes_on_the_results": {"notes": ["The gap with spin–orbit coupling is HSE06's, less the 0.01 eV that the coupling takes from the gap in r²SCAN on this structure."], "on_the_method": {"known_error": "In our tests on ten ionic halides to which it gave 4 to 6 eV, HSE06 was 1.1 to 2.6 eV narrower than the measured band gap."}}, "run_times": {"this_property": ["HSE06 single point with band energies (12 atoms, 3×3×3 k-mesh, bands at 6 k-points): 16 s on 16 vCPUs (Intel Xeon).", "r²SCAN+SOC single point with band energies (12 atoms, 4×4×4 k-mesh, with a search for the band edges over many further k-points): 17 s on 16 vCPUs (Intel Xeon).", "Together these used 8.8 vCPU-minutes.", "Of these, the runs added for a study of the band edges with spin–orbit coupling (methods run: r²SCAN+SOC) used 4.5 vCPU-minutes.", "A calculation may also rest on runs that weren't added for it."]}}